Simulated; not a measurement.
{"formula": "CuAlTe2", "space_group": "I-42d", "property": "infrared spectrum", "method": {"name": "r²SCAN+rVV10, from the harmonic vibrations at Γ and the Born charges, with the response to a field in r²SCAN", "program": "dft", "known_error": "In our tests of r²SCAN on 200 measured infrared and Raman lines of 41 crystals, half of the frequencies were within 1.6% and nine in ten within 7%, soft ones worst, but no intensity was compared with a measurement."}, "notes": ["By symmetry, the optical modes are A1 + 3B1, seen in Raman spectra alone; 3B2 + 6E, seen in both Raman and infrared spectra; and 2A2, seen in neither.", "The lines are at their harmonic, transverse frequencies. Stability away from Γ wasn't calculated. Only some are described one by one, mostly the strongest. Intensities are areas, averaged over directions and for a mole of the formula as it's written. A relative one has the largest as 100, and is null where symmetry forbids the line. Brackets give the direction of the field that is absorbed. Only the main shares of the kinetic energy are given. A line with no motion named may still stretch bonds.", "The values leave out spin–orbit coupling.", "The remaining notes are on the crystal's structure and ground state.", "r²SCAN+rVV10 puts Cu's and Ag's filled d levels too high, so such a compound's gap is typically 0.6 to 1.1 eV too narrow, and can close.", "With spin–orbit coupling a gap in r²SCAN+rVV10 is usually too narrow, so it needn't be nearer the real one than the gap without."], "caution": "Some of these results are doubtful; see the notes after them.", "values": {"infrared_active_lines": 9, "strongest_line_cm-1": 318, "its_intensity_km_per_mol": 323, "total_intensity_km_per_mol": 770, "highest_polar_longitudinal_frequency_cm-1": 334, "lines": [{"frequency_cm-1": 60, "symmetry": "E (⊥ c)", "relative_intensity": 0, "raman_active": true, "kinetic_energy": "Te 59%, Cu 38%"}, {"frequency_cm-1": 150, "symmetry": "E (⊥ c)", "relative_intensity": 3, "raman_active": true, "kinetic_energy": "Cu 77%, Te 22%", "motion": "stretches Cu–Te"}, {"frequency_cm-1": 170, "symmetry": "E (⊥ c)", "relative_intensity": 5, "raman_active": true, "kinetic_energy": "Cu 55%, Te 45%", "motion": "stretches Cu–Te"}, {"frequency_cm-1": 174, "symmetry": "B2 (∥ c)", "relative_intensity": 5, "raman_active": true, "kinetic_energy": "Cu 54%, Te 46%", "motion": "stretches Cu–Te"}, {"frequency_cm-1": 290, "symmetry": "B2 (∥ c)", "relative_intensity": 80, "raman_active": true, "kinetic_energy": "Al 81%, Te 19%", "motion": "stretches Al–Te"}, {"frequency_cm-1": 297, "symmetry": "E (⊥ c)", "relative_intensity": 45, "raman_active": true, "kinetic_energy": "Al 85%", "motion": "stretches Al–Te"}, {"frequency_cm-1": 318, "symmetry": "E (⊥ c)", "relative_intensity": 100, "raman_active": true, "kinetic_energy": "Al 90%", "motion": "stretches Al–Te"}, {"frequency_cm-1": 323, "symmetry": "B1", "relative_intensity": null, "raman_active": true, "kinetic_energy": "Al 93%", "motion": "stretches Al–Te"}], "all_absorbing_lines_cm-1": [60, 81, 85, 150, 170, 174, 290, 297, 318], "their_relative_intensities": [0, 0, 0, 3, 5, 5, 80, 45, 100]}, "structure": {"cell": {"a": 6.015, "c": 11.953}, "sites": [["Cu", "4a", 0, 0, 0], ["Al", "4b", 0, 0, 0.5], ["Te", "8d", 0.2408, 0.25, 0.125]], "relaxed_in": "r²SCAN+rVV10", "starting_structure": "a calculated one from the Materials Project"}, "ground_state": {"method": "r²SCAN+rVV10", "program": "dft", "energy_above_hull_meV_per_atom": 0, "magnetic_order": "none"}, "notes_on_the_results": {"notes": ["The second strongest line, at 290 cm⁻¹, is 80% as strong as the strongest, so a small error could make them change places.", "The Born charges, as means over directions and each element's atoms, are 0.74 for Cu, 2.39 for Al and −1.57 for Te."]}, "run_times": {"this_property": ["r²SCAN+rVV10 finite-difference Γ-point phonons with their ground state (8 atoms, 75 k-points): 4.0 min on 16 vCPUs (AMD EPYC).", "r²SCAN DFPT permittivity and Born charges with their ground state (8 atoms, 75 k-points, 288-point k-mesh for the field's response in a reduced basis): 7.4 min on 4 vCPUs (AMD EPYC).", "Together these used 95 vCPU-minutes."]}}